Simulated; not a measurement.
{"formula": "Sc4Ir2Ga", "space_group": "R-3m", "property": "orbital make-up of the electronic states", "method": {"name": "r²SCAN, with Löwdin's projections of the states", "program": "our DFT code", "known_error": "In our tests on 61 crystals, our DFT code and VASP agreed within 0.05 eV on a centre and 1 point on a share nine times in ten, but another choice of orbitals often changes a share by 10 to 60% of itself, and typically moves a centre by 0.1 eV, or by 0.3 for an early metal's d and 0.7 for a metal's p."}, "notes": ["Our DFT code projects the states on free atoms' orbitals, made orthogonal by Löwdin's method, and our own script averages over energy, so counts and shares are approximate.", "A shell's centre is the mean energy of the middle 80% of its filled states, over all its element's atoms, and its marks are the means around their 10% and 90% points. Its count includes its share of the bonds, so a formally empty shell has one too.", "Energies are from the Fermi level, and states are counted down to −12 eV, or −17 for Sc 3d, Ga 4s and Ga 4p. A shell may have gaps between its marks, so its centre is a mean and needn't be a level. Weight in a distant band can pull a mark far out, and the centre too.", "Densities of states are of both spins, and are converged to about 5%, except beside narrow peaks and in dips. Those at the Fermi level are averaged over about 0.1 eV, so beside a steep edge they take in its tail.", "The rest of the states lies in shells that aren't named, such as most elements' outer s, or in no orbital, as between the atoms. Most metals' empty p shells aren't projected on, so their neighbours' counts and shares take in part of that weight.", "The d shell of Sc is wide enough to take in part of the neighbours' states, so its weight in the filled states and at the Fermi level can be too high.", "These states are calculated without spin–orbit coupling, which would split Ir 5d."], "values": {"filled_shells": {"Sc 3d": {"electrons_per_atom": 1.8, "centre_eV": -2.19, "lower_mark_eV": -4.2, "upper_mark_eV": -0.4}, "Ir 5d": {"electrons_per_atom": 8.1, "centre_eV": -2.89, "lower_mark_eV": -3.6, "upper_mark_eV": -2.0}, "Ga 4s": {"electrons_per_atom": 1.3, "centre_eV": -6.73, "lower_mark_eV": -8.1, "upper_mark_eV": -2.4}, "Ga 4p": {"electrons_per_atom": 2.8, "centre_eV": -2.52, "lower_mark_eV": -5.0, "upper_mark_eV": -0.4}}, "states_at_the_fermi_level_per_eV_per_atom": 0.5, "mean_states_per_eV_per_atom_in_ranges_from_the_fermi_level": {"−1.5 to 0 eV": 0.52, "−0.3 to 0 eV": 0.53, "0 to 0.3 eV": 0.42, "0 to 1.5 eV": 0.71}, "shares_at_the_fermi_level_percent": {"Sc 3d": 62, "Ga 4p": 10, "Ir 5d": 8, "Ga 4s": 2, "the rest": 18}, "states_at_the_fermi_level_per_eV_per_atom_of_its_element": {"Sc 3d": 0.54, "Ir 5d": 0.14, "Ga 4s": 0.056, "Ga 4p": 0.36}}, "structure": {"cell": {"a": 4.589, "c": 21.971}, "sites": [["Sc", "6c", 0, 0, 0.1303], ["Sc", "6c", 0, 0, 0.3825], ["Ir", "6c", 0, 0, 0.2534], ["Ga", "3a", 0, 0, 0]], "relaxed_in": "r²SCAN", "starting_structure": "a calculated one from the Alexandria database"}, "ground_state": {"method": "r²SCAN", "program": "our DFT code", "energy_above_hull_meV_per_atom": 21, "magnetic_order": "none"}, "notes_on_the_results": {"notes": ["Within 1.5 eV of the Fermi level the density of states, per eV and atom and averaged over about 0.1 eV, is highest (1.32) at +1.20 eV. Within 1.5 eV of the Fermi level it is lowest (0.18) at −1.20 eV."]}, "run_times": {"this_property": ["Our DFT code, r²SCAN single point with density of states (7 atoms, 9×9×9 k-mesh, 17×17×17 k-mesh for the density of states): 23 s on 16 vCPUs (AMD EPYC)."]}}